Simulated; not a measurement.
{"formula": "Hf3In5", "space_group": "Cmmm", "property": "orbital make-up of the electronic states", "method": {"name": "r²SCAN, with Löwdin's projections of the states", "program": "our DFT code", "known_error": "In our tests on 61 crystals, our DFT code and VASP agreed within 0.05 eV on a centre and 1 point on a share nine times in ten, but another choice of orbitals often changes a share by 10 to 60% of itself, and typically moves a centre by 0.1 eV, or by 0.3 for an early metal's d and 0.7 for a metal's p."}, "notes": ["Our DFT code projects the states on free atoms' orbitals, made orthogonal by Löwdin's method, and our own script averages over energy, so counts and shares are approximate.", "A shell's centre is the mean energy of the middle 80% of its filled states, over all its element's atoms, and its marks are the means around their 10% and 90% points. Its count includes its share of the bonds, so a formally empty shell has one too.", "Energies are from the Fermi level, and states are counted down to −17 eV. A shell may have gaps between its marks, so its centre is a mean and needn't be a level. Weight in a distant band can pull a mark far out, and the centre too.", "Densities of states are of both spins, and are converged to about 5%, except beside narrow peaks and in dips. Those at the Fermi level are averaged over about 0.1 eV, so beside a steep edge they take in its tail.", "The rest of the states lies in shells that aren't named, such as most elements' outer s, or in no orbital, as between the atoms. Most metals' empty p shells aren't projected on, so their neighbours' counts and shares take in part of that weight.", "These states are calculated without spin–orbit coupling, which would split Hf 5d and In 5p."], "structure": {"cell": {"a": 8.777, "b": 9.226, "c": 4.286}, "sites": [["Hf", "2a", 0, 0, 0], ["Hf", "4h", 0.2579, 0, 0.5], ["In", "2b", 0.5, 0, 0], ["In", "4e", 0.25, 0.25, 0], ["In", "4j", 0, 0.2366, 0.5]], "relaxed_in": "r²SCAN", "starting_structure": "a calculated one from the Alexandria database"}, "values": {"filled_shells": {"Hf 5d": {"electrons_per_atom": 3.2, "centre_eV": -1.91, "lower_mark_eV": -5.5, "upper_mark_eV": -0.3}, "In 5s": {"electrons_per_atom": 1.0, "centre_eV": -6.13, "lower_mark_eV": -9.2, "upper_mark_eV": -2.4}, "In 5p": {"electrons_per_atom": 2.1, "centre_eV": -3.54, "lower_mark_eV": -7.8, "upper_mark_eV": -1.0}}, "states_at_the_fermi_level_per_eV_per_atom": 0.44, "mean_states_per_eV_per_atom_in_ranges_from_the_fermi_level": {"−1.5 to 0 eV": 0.58, "−0.3 to 0 eV": 0.51, "0 to 0.3 eV": 0.44, "0 to 1.5 eV": 0.49}, "shares_at_the_fermi_level_percent": {"Hf 5d": 67, "In 5p": 20, "In 5s": 6, "the rest": 6}, "states_at_the_fermi_level_per_eV_per_atom_of_its_element": {"Hf 5d": 0.79, "In 5s": 0.043, "In 5p": 0.14}}, "ground_state": {"method": "r²SCAN", "program": "our DFT code", "energy_above_hull_meV_per_atom": 49, "magnetic_order": "none"}, "notes_on_the_results": {"notes": ["Within 1.5 eV of the Fermi level the density of states, per eV and atom and averaged over about 0.1 eV, is highest (0.69) at +1.20 eV. Within 1.5 eV of the Fermi level it is lowest (0.37) at +0.70 eV."]}, "run_times": {"this_property": ["Our DFT code, r²SCAN single point with density of states (8 atoms, 288 k-points, 1,815-point k-mesh for the density of states): 24 s on 16 vCPUs (AMD EPYC)."]}}